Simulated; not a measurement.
{"material": "amorphous SiO₂/largely crystalline HfO₂ with an oxide layer of 50% Lu and 50% Y", "family": "dipole layers between amorphous silica and largely crystalline hafnia", "design": {"dopant": "Lu", "codopant": "Y", "share": 50}, "added_cations_1e14_per_cm2": {"Lu": 3.63, "Y": 3.63}, "method": "Learned potentials made this structure. NEP89 quenched the two films, and PET-MAD relaxed them, and then, with every mass set to 25 u, melted the middle of the stack at 5000 K, held it at 3200 K for 4.5 ps, cooled it to 1400 K in 9 ps and then to 100 K, and relaxed it. r²SCAN at 500 eV (PAW, Γ point, dipole correction) then relaxed it for up to 12 steps, towards 0.12 eV/Å. Atoms tagged 0 stayed where the potentials put them, and those tagged 2 moved as one body. The undoped stacks' and crystalline oxides' values were calculated beforehand in the DFT code, with the same PAW files. A threshold shift is the vacuum step of a blank, which is the same stack with a layer of HfO₂, less this stack's.", "check_against_measurements": "This method missed its check: for six elements, differences between mean shifts were 0.32 V off, where 0.25 was allowed and predicting no change gives 0.44. That supports a large change's direction, and not its size. The other quantities are unchecked. No measured shift was compared for Lu. Measured with Y alone, in other stacks: −0.14 V for 0.1 nm of its oxide, and −0.22 V for 0.7 nm (Zheng et al., IEEE Transactions on Electron Devices, 2022).", "limits": "There is no silicon channel, gate metal or fixed charge, and the layer was put at the interface by hand. The potentials have no explicit long-range electrostatics. PET-MAD's energies favour large dipoles more than r²SCAN's do, so it probably exaggerates differences between layers. The slab's free faces can set its gap. The melt's height is fixed by an assumed volume for each oxide, which the added thickness mostly repeats.", "note": "This is one small glass. Its step scatters from glass to glass by 0.6 to 1.2 V, depending on the layer, so only the mean of many is a prediction. A state's shares are as the DFT code divides it among the atoms, and another division would give other shares.", "zero_of_the_shifts": "The blank only adds HfO₂ to HfO₂, which should shift nothing, yet its vacuum step lies 0.26 ± 0.05 V from that of the stack with no layer, for an unknown cause. So the zero of these shifts is unsure by about that much, and those from the blank were mostly more negative than the measured ones.", "threshold_shift_of_all_cells_V": {"mean": -0.373, "standard_error": 0.077, "cells": 128, "mean_from_the_stack_with_no_layer": -0.108}, "r2SCAN": {"vacuum_step_hafnia_less_silica_eV": -0.422, "slab_gap_eV": 3.897, "highest_filled_state_shares": {"Si": 0.0, "O": 0.95, "Hf": 0.04, "Y": 0.0, "Lu": 0.01}, "lowest_empty_state_shares": {"Si": 0.01, "O": 0.43, "Hf": 0.48, "Y": 0.04, "Lu": 0.05}, "threshold_shift_V": -1.495, "largest_force_left_eV_per_angstrom": 0.095, "dopants": {"Lu": {"effective_coordination_number": 5.47, "oxygen_bond_angstrom": 2.222, "share_of_its_oxygens_on_Si": 0.3, "share_of_its_oxygens_on_Hf": 0.74}, "Y": {"effective_coordination_number": 5.34, "oxygen_bond_angstrom": 2.258, "share_of_its_oxygens_on_Si": 0.47, "share_of_its_oxygens_on_Hf": 0.58}}, "Si_O_Si_bridges": 42, "oxygens_on_one_Si": 12, "O_O_bonds": 0}, "structure_from_the_learned_potentials": {"cell_angstrom": [10.5, 10.5, 29.0], "elements": "Si Si O O Si O Si O O O O O Si O O O Si O O O O Si O O Si O O O O O Si O O O O O O Si O O Si O O O Si O O O O O O Si O Si O O O Si O Si Si O Si Si Si Si Si O Si O Si O O O O Hf O Hf O O Hf O O Hf Hf Hf O Hf Hf O Hf O O O O O O O O Hf Hf O O O Hf Hf O Hf O O O O O Hf O O Hf Hf O O O Hf O O O O O Hf O O O Hf Hf O O O O Hf Hf Hf O O O O Y O O O Lu O Y O O Y Lu O O Lu O Y O O Lu O", "tags": "11101100101010010100111100111001100011101110011100100000011110100000011022212222111112112111122221212221221222112112221111211121112221221121212111111111111111111111", "positions_angstrom": [[6.114, 7.361, 15.04], [9.598, 4.022, 11.874], [9.59, 7.529, 10.146], [8.092, 8.083, 7.896], [0.085, 2.427, 9.18], [9.177, 7.662, 12.633], [3.524, 4.917, 7.921], [3.116, 3.634, 6.977], [2.613, 8.839, 10.787], [4.098, 6.416, 5.429], [4.134, 3.228, 11.597], [0.769, 2.7, 6.0], [10.443, 6.737, 13.132], [2.774, 8.664, 6.399], [2.64, 6.227, 7.562], [7.771, 1.483, 9.776], [5.498, 5.743, 6.062], [10.321, 3.348, 10.526], [1.29, 6.825, 5.474], [4.812, 10.078, 5.993], [5.105, 8.938, 10.36], [4.359, 4.671, 10.818], [0.179, 5.201, 12.467], [3.753, 0.652, 10.935], [6.309, 0.128, 6.188], [5.06, 5.32, 7.568], [3.913, 5.787, 11.886], [1.314, 7.476, 12.696], [3.417, 4.63, 9.501], [6.863, 2.955, 7.631], [2.055, 2.389, 6.956], [5.347, 2.094, 9.614], [2.552, 0.7, 15.502], [10.346, 6.828, 7.815], [1.585, 2.335, 8.515], [8.13, 5.674, 8.909], [0.98, 10.048, 12.494], [8.881, 0.545, 10.462], [6.029, 1.445, 12.259], [6.619, 6.899, 6.006], [0.339, 1.001, 12.795], [10.199, 0.859, 9.547], [7.148, 7.128, 10.949], [3.594, 10.123, 8.428], [2.75, 7.057, 6.168], [8.314, 4.85, 11.356], [5.893, 4.915, 10.337], [8.245, 9.579, 10.794], [6.418, 1.572, 5.428], [9.166, 7.465, 5.574], [9.381, 0.94, 11.968], [3.431, 10.082, 6.822], [10.021, 4.987, 6.063], [7.791, 7.989, 6.288], [2.642, 0.963, 6.458], [6.151, 4.342, 5.454], [6.517, 0.387, 7.773], [2.048, 8.885, 12.32], [6.336, 7.797, 13.521], [3.792, 9.781, 10.03], [4.906, 1.779, 11.178], [9.66, 3.036, 7.984], [7.341, 5.579, 10.336], [9.029, 7.041, 8.735], [10.364, 6.546, 6.204], [6.956, 3.012, 5.998], [6.589, 1.735, 8.658], [8.534, 3.008, 5.601], [9.867, 3.431, 6.409], [9.097, 3.191, 13.125], [8.498, 8.048, 11.226], [7.341, 9.453, 5.735], [5.94, 7.574, 23.566], [8.333, 9.323, 21.558], [3.133, 0.573, 23.513], [9.72, 2.226, 18.709], [5.611, 2.324, 21.754], [9.75, 0.57, 22.044], [5.94, 0.574, 23.566], [3.083, 9.325, 21.556], [0.279, 9.494, 18.875], [3.961, 1.974, 17.86], [9.568, 3.856, 19.856], [0.763, 1.601, 15.922], [5.672, 2.652, 18.802], [7.084, 9.323, 23.143], [5.954, 9.572, 18.626], [2.707, 2.013, 19.447], [4.498, 7.574, 22.039], [9.567, 7.887, 19.855], [3.742, 9.391, 19.32], [7.239, 1.643, 17.999], [3.313, 8.904, 17.36], [5.611, 5.823, 21.754], [3.082, 2.325, 21.556], [0.691, 0.57, 23.569], [3.082, 5.827, 21.557], [6.622, 2.451, 15.221], [8.381, 4.075, 23.518], [5.381, 5.819, 19.409], [1.836, 5.821, 23.144], [5.94, 4.075, 23.567], [0.361, 9.322, 21.756], [9.504, 3.07, 16.806], [7.085, 5.823, 23.144], [1.836, 2.322, 23.144], [4.558, 7.627, 19.983], [7.085, 2.323, 23.144], [0.69, 4.072, 23.572], [3.131, 4.074, 23.512], [1.898, 8.25, 19.431], [5.195, 10.498, 15.765], [8.332, 2.325, 21.559], [3.6, 9.442, 15.485], [1.17, 2.708, 18.443], [3.132, 7.574, 23.515], [9.748, 7.571, 22.044], [4.499, 4.075, 22.04], [10.312, 0.968, 14.329], [8.115, 10.377, 15.282], [0.676, 5.71, 18.315], [2.038, 7.018, 17.878], [0.36, 5.822, 21.757], [2.267, 5.995, 16.027], [5.234, 3.824, 17.016], [7.074, 6.956, 19.326], [0.36, 2.322, 21.759], [4.214, 5.423, 16.003], [2.007, 0.202, 19.324], [0.013, 0.557, 17.447], [0.692, 7.572, 23.569], [1.837, 9.32, 23.143], [9.748, 4.071, 22.045], [4.479, 3.955, 19.906], [8.381, 7.574, 23.518], [8.382, 0.572, 23.516], [4.478, 0.785, 19.961], [7.546, 8.824, 19.61], [4.5, 0.575, 22.041], [6.996, 10.335, 16.846], [5.611, 9.324, 21.753], [9.691, 0.512, 19.892], [8.332, 5.826, 21.559], [6.863, 4.397, 18.8], [7.77, 1.464, 13.721], [10.183, 6.6, 14.709], [4.03, 6.078, 17.957], [1.365, 2.171, 12.485], [4.547, 2.188, 15.712], [8.523, 9.297, 17.936], [7.407, 4.106, 16.479], [1.26, 3.38, 15.133], [6.944, 8.196, 16.13], [2.268, 3.922, 13.218], [4.888, 7.742, 12.045], [6.245, 5.752, 15.384], [3.866, 3.937, 14.675], [9.046, 5.808, 19.188], [4.481, 7.465, 15.333], [0.264, 4.954, 16.291], [0.501, 8.277, 17.178], [3.345, 8.957, 13.329], [9.116, 7.961, 16.161], [8.797, 5.941, 16.979]]}, "structure_after_r2SCAN": {"cell_angstrom": [10.5, 10.5, 29.0], "elements": "Si Si O O Si O Si O O O O O Si O O O Si O O O O Si O O Si O O O O O Si O O O O O O Si O O Si O O O Si O O O O O O Si O Si O O O Si O Si Si O Si Si Si Si Si O Si O Si O O O O Hf O Hf O O Hf O O Hf Hf Hf O Hf Hf O Hf O O O O O O O O Hf Hf O O O Hf Hf O Hf O O O O O Hf O O Hf Hf O O O Hf O O O O O Hf O O O Hf Hf O O O O Hf Hf Hf O O O O Y O O O Lu O Y O O Y Lu O O Lu O Y O O Lu O", "tags": "11101100101010010100111100111001100011101110011100100000011110100000011022212222111112112111122221212221221222112112221111211121112221221121212111111111111111111111", "positions_angstrom": [[6.168, 7.443, 14.846], [9.534, 4.02, 11.826], [9.555, 7.572, 10.136], [8.092, 8.083, 7.896], [0.079, 2.409, 9.168], [9.14, 7.666, 12.588], [3.524, 4.917, 7.921], [3.116, 3.634, 6.977], [2.381, 8.988, 10.574], [4.098, 6.416, 5.429], [4.132, 3.204, 11.542], [0.769, 2.7, 6.0], [10.44, 6.742, 12.981], [2.774, 8.664, 6.399], [2.64, 6.227, 7.562], [7.772, 1.504, 9.768], [5.498, 5.743, 6.062], [10.263, 3.329, 10.497], [1.29, 6.825, 5.474], [4.812, 10.078, 5.993], [4.963, 8.83, 10.349], [4.347, 4.648, 10.787], [0.121, 5.2, 12.348], [3.789, 0.622, 10.941], [6.309, 0.128, 6.188], [5.06, 5.32, 7.568], [3.88, 5.741, 11.867], [1.284, 7.442, 12.426], [3.384, 4.621, 9.489], [6.863, 2.955, 7.631], [2.055, 2.389, 6.956], [5.342, 2.081, 9.597], [2.623, 0.794, 15.275], [10.346, 6.828, 7.815], [1.585, 2.335, 8.515], [8.13, 5.674, 8.909], [0.915, 10.011, 12.547], [8.883, 0.544, 10.421], [6.031, 1.478, 12.266], [6.619, 6.899, 6.006], [0.376, 1.023, 12.75], [10.185, 0.832, 9.482], [7.105, 7.136, 10.883], [3.594, 10.123, 8.428], [2.75, 7.057, 6.168], [8.24, 4.843, 11.337], [5.861, 4.913, 10.284], [8.196, 9.609, 10.786], [6.418, 1.572, 5.428], [9.166, 7.465, 5.574], [9.422, 0.959, 11.9], [3.431, 10.082, 6.822], [10.021, 4.987, 6.063], [7.791, 7.989, 6.288], [2.642, 0.963, 6.458], [6.151, 4.342, 5.454], [6.517, 0.387, 7.773], [1.962, 8.886, 12.135], [6.479, 7.949, 13.357], [3.724, 9.773, 10.01], [4.915, 1.768, 11.163], [9.66, 3.036, 7.984], [7.304, 5.586, 10.304], [9.029, 7.041, 8.735], [10.364, 6.546, 6.204], [6.956, 3.012, 5.998], [6.589, 1.735, 8.658], [8.534, 3.008, 5.601], [9.867, 3.431, 6.409], [9.014, 3.215, 13.086], [8.433, 8.071, 11.204], [7.341, 9.453, 5.735], [5.972, 7.725, 23.206], [8.364, 9.474, 21.199], [3.164, 0.724, 23.154], [9.544, 2.286, 18.404], [5.643, 2.475, 21.395], [9.781, 0.721, 21.684], [5.972, 0.725, 23.206], [3.115, 9.476, 21.197], [0.302, 9.6, 18.564], [4.015, 2.057, 17.528], [9.636, 3.97, 19.483], [0.89, 1.758, 15.844], [5.727, 2.767, 18.526], [7.116, 9.474, 22.784], [5.995, 9.806, 18.251], [2.704, 2.169, 19.058], [4.53, 7.725, 21.68], [9.601, 8.036, 19.518], [3.777, 9.549, 18.979], [7.463, 1.801, 17.989], [3.386, 8.954, 17.046], [5.643, 5.974, 21.394], [3.114, 2.476, 21.197], [0.722, 0.721, 23.21], [3.114, 5.978, 21.197], [6.778, 1.99, 15.41], [8.412, 4.226, 23.158], [5.45, 5.978, 19.088], [1.868, 5.972, 22.784], [5.972, 4.226, 23.208], [0.393, 9.473, 21.396], [9.48, 3.178, 16.508], [7.117, 5.974, 22.785], [1.867, 2.472, 22.784], [4.605, 7.79, 19.617], [7.117, 2.474, 22.785], [0.722, 4.223, 23.212], [3.163, 4.224, 23.153], [1.952, 8.391, 19.099], [5.222, 10.443, 15.381], [8.364, 2.476, 21.2], [3.59, 9.483, 15.18], [1.239, 2.772, 17.864], [3.164, 7.725, 23.156], [9.78, 7.722, 21.685], [4.531, 4.226, 21.68], [10.333, 1.114, 14.262], [8.257, 10.16, 15.002], [0.728, 5.875, 18.065], [2.107, 7.138, 17.569], [0.392, 5.972, 21.398], [2.335, 6.042, 15.746], [5.332, 3.851, 16.67], [7.115, 7.13, 18.99], [0.392, 2.473, 21.4], [4.266, 5.448, 15.702], [2.048, 0.35, 18.931], [-0.069, 0.66, 17.18], [0.724, 7.722, 23.209], [1.869, 9.471, 22.784], [9.78, 4.222, 21.685], [4.536, 4.088, 19.547], [8.413, 7.725, 23.159], [8.413, 0.723, 23.157], [4.504, 0.964, 19.614], [7.556, 8.999, 19.262], [4.532, 0.726, 21.682], [7.034, 10.527, 16.496], [5.642, 9.475, 21.394], [9.739, 0.622, 19.59], [8.364, 5.977, 21.2], [6.904, 4.549, 18.477], [7.877, 1.376, 13.631], [10.288, 6.66, 14.56], [4.112, 6.154, 17.625], [1.402, 2.152, 12.326], [4.578, 2.15, 15.444], [8.558, 9.454, 17.63], [7.494, 4.24, 16.244], [1.291, 3.491, 14.902], [6.912, 8.237, 16.007], [2.262, 3.962, 13.049], [4.888, 7.681, 12.058], [6.298, 5.812, 15.08], [3.942, 3.914, 14.414], [9.088, 5.954, 18.879], [4.507, 7.494, 14.961], [0.302, 5.03, 16.104], [0.566, 8.406, 16.852], [3.3, 8.943, 13.081], [9.134, 8.165, 15.849], [8.81, 6.013, 16.711]]}, "run_times": ["melt and quench of 2 cells with the learned potential PET-MAD, 64 runs (164 atoms): 2,047 to 5,212 s each on 4 vCPUs (AMD EPYC, Intel Xeon).", "r²SCAN relaxation, 128 runs (164 atoms): 135 to 1,045 s each on 16 vCPUs (AMD EPYC, Intel Xeon).", "HSE06 single point, 4 runs (164 atoms): 810 to 1,024 s each on 16 vCPUs (Intel Xeon)."]}